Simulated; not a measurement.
{"subject": "Diffusion of Pb along the coincidence interface of Mo(001) with TiN(001)", "series": ["Solutes and the host's own atoms diffusing along the coincidence interface of Mo(001) with TiN(001), in which the moving element changes", "Diffusion of Pb along interfaces of Mo (bcc), in which the liner or cap changes"], "method": "Plane-wave PAW r²SCAN, at a cutoff of 510 eV, with no spin–orbit coupling, zero-point energy, tunnelling or entropy. The periodic cell has 146 sites and one defect, 8.9 Å from its images. Its size is fixed, as are the atoms at its second interface, 15.0 Å away through the Mo and 8.6 Å on the other side. The perfect crystal's cell has 128 sites, and meshes that are about as dense. A learned potential proposed the defect's forms and the hops between them, some of several atoms at once, from 4.5 Å into the Mo, where heights are negative, to 1.0 Å beyond the interface. The guest wasn't tried on the sites of the TiN or inside that, where it may lie lower. An optimiser of ours then relaxed on r²SCAN's forces the forms that might be lowest, and the forms and saddles of the lowest routes, aiming at 0.03 eV/Å, on 5 k-points and with a Gaussian smearing of 0.25 eV. Those runs had no spin. It passed by those of the host's hops that the potential, corrected by the case's DFT results, put about 0.3 eV or more under their route's top. Hops in which atoms pass from site to site in a ring round the cell were left out. Each relaxed hop was traced from end to end, in steps that move no atom by more than about 1 Å, so a short one may have no points but its ends and its top. No frequencies were calculated. Each energy is a single point on 33 k-points, with a search for lower electronic states, extrapolated from a smearing of 0.15 eV. There the program solves a few k-points and interpolates to the rest, and the search's trials take a coarser mesh. The other methods are such single points on r²SCAN's deciding structures, on 33 k-points, scaled to their own volume of Mo: PBEsol (480 eV, lengths × 0.9932) and RPBE (480 eV, lengths × 1.008). Lengths, charges and moments are r²SCAN's. A route is a chain of hops that carries Pb on without end, at least partly along the named direction, and its migration barrier is its highest point over that defect's lowest form. A guest and its vacancy or extra atom travel together, within about half the cell's width, so routes on which they part are left out. Each activation energy counts from the lowest state in its own cell, so where the interface binds the mover it can have a higher one than the crystal and still carry more. An activation energy adds the cost of forming that defect from the lowest state of Pb in the same cell, with the host's atoms taken from or given to the perfect crystal.", "known_errors": "In random cases without a gap, a second search, twice as hard and on another potential, changed the easiest direction's value by 0.03 eV on average (2% of the mean value), and by over 0.1 eV in 4 of 32, and the other direction's by 0.02 eV on average (1% of the mean value), and by over 0.1 eV in 3 of 32. In tests, mostly of metals' grain boundaries, a new search in a cell of about twice the area changed the easiest direction's value by 0.15 eV on average (8% of the mean value), and by over 0.1 eV in 7 of 12, and the other direction's by 0.13 eV on average (6% of the mean value), and by over 0.1 eV in 3 of 11. One ordered boundary or interface at 0 K isn't a real one, which is more disordered and has many routes.", "lab_check": "This sort missed its lab check, of activation energies along wires' interfaces. Differences between liners or caps were off by 0.39 eV, or 128% of their measured size. Real liners and caps are often amorphous, and ours are crystals.", "clean_interface": {"method": "r²SCAN", "surface_cells_of_wire_and_partner": [8, 9], "angle_between_their_shortest_lattice_vectors_deg": 45.0, "wire_strain_percent": 0, "partner_principal_strains_percent": [-0.7, -0.7], "wire_thickness_A": 15.0, "partner_thickness_A": 8.7, "wire_atoms_in_a_full_layer": 8, "wire_atoms_added_at_the_interface": 2, "wires_outer_layers": [{"atoms": 10, "spacing_from_the_partners_first_layer_A": 2.23}], "pairs_across_the_interface": {"Mo-N": {"shortest_A": 2.03, "within_2.7_A": {"pairs_per_nm2": 11.3, "mean_A": 2.19}}, "Mo-Ti": {"shortest_A": 2.56, "within_3.77_A": {"pairs_per_nm2": 46.6, "mean_A": 3.04}}}, "work_of_separation_J_m2": 2.38, "parted_face": "The faces keep the interface's own arrangement or number of atoms, so they aren't both perfect.", "work_of_adhesion_against_a_perfect_face_J_m2": 2.26, "work_of_parting_one_layer_within_the_wire_J_m2": 4.89, "found_by": "learned potentials' searches over translations and the number of the wire's atoms, with the lowest forms relaxed in r²SCAN. The orientation and termination were chosen, and the interface was kept sharp."}, "in_the_perfect_crystal": [{"defect": "Pb on a site", "searched": {"PET-MAD": {"starts": 5, "forms": 1}, "r²SCAN": {"forms": 1}}, "forms": [{"form": "A", "Pb": {"neighbours_A": {"Mo": [2.82, 2.82, 2.82, 2.82, 2.82, 2.82, 2.82, 2.83, 3.15, 3.15, 3.15, 3.15, 3.15, 3.15]}, "next_atom_beyond_those_A": 4.47, "Voronoi_volume_A3": 16.9, "from_the_nearest_Mo_site_A": 0.0, "Bader_charge_e": -0.39}, "over_the_lowest_form_eV": {"r²SCAN": 0.0}}], "lowest_form_over_the_lowest_state_of_Pb_here_eV": {"r²SCAN": 0.0, "PBEsol": 0.0, "RPBE": 0.0}}, {"defect": "Pb in place of Mo, with one Mo vacancy", "searched": {"PET-MAD": {"starts": 25, "forms": 6, "paths": 14}, "r²SCAN": {"forms": 2, "paths": 2}}, "forms": [{"form": "A", "Pb": {"neighbours_A": {"Mo": [2.76, 2.76, 2.76, 2.92, 2.92, 2.93, 2.97, 2.97, 2.97, 3.12, 3.37, 3.37, 3.37]}, "next_atom_beyond_those_A": 4.13, "Voronoi_volume_A3": 19.2, "from_the_nearest_Mo_site_A": 0.39, "Bader_charge_e": -0.33}, "emptiest_Mo_site_before_it_was_emptied": {"neighbours_A": {"Mo": [2.73, 2.73, 2.73, 2.73, 2.73, 2.73, 2.73, 2.73, 3.15, 3.15, 3.15, 3.15, 3.15, 3.15]}, "next_atom_beyond_those_A": 4.46, "Voronoi_volume_A3": 15.6}, "nearest_atom_to_that_site_now_A": 2.34, "Pb_to_that_A": 2.34, "over_the_lowest_form_eV": {"r²SCAN": 0.0}}, {"form": "B", "Pb": {"neighbours_A": {"Mo": [2.82, 2.82, 2.82, 2.82, 2.82, 2.83, 2.84, 2.84, 3.13, 3.13, 3.14, 3.14, 3.17, 3.17]}, "next_atom_beyond_those_A": 4.46, "Voronoi_volume_A3": 16.9, "from_the_nearest_Mo_site_A": 0.03, "Bader_charge_e": -0.38}, "emptiest_Mo_site_before_it_was_emptied": {"neighbours_A": {"Mo": [2.73, 2.73, 2.73, 2.73, 2.73, 2.73, 2.73, 2.73, 3.15, 3.15, 3.15, 3.15, 3.15, 3.15]}, "next_atom_beyond_those_A": 4.46, "Voronoi_volume_A3": 15.6}, "nearest_atom_to_that_site_now_A": 2.67, "Pb_to_that_A": 4.43, "over_the_lowest_form_eV": {"r²SCAN": 0.93}}], "lowest_form_over_the_lowest_state_of_Pb_here_eV": {"r²SCAN": 2.08, "PBEsol": 2.03, "RPBE": 1.83}, "main_hops": [{"hop": 1, "between_forms": ["A", "A"], "atoms_that_move_A": [["Pb", 1.96]], "Pb_at_the_top": {"neighbours_A": {"Mo": [2.74, 2.74, 2.74, 2.74, 2.75, 2.75]}, "next_atom_beyond_those_A": 3.42, "Voronoi_volume_A3": 20.6, "Bader_charge_e": -0.2}, "top_over_its_two_ends_eV": {"r²SCAN": [0.34, 0.34]}, "top_over_the_lowest_form_eV": {"r²SCAN": 0.34}}, {"hop": 2, "between_forms": ["A", "B"], "atoms_that_move_A": [["Mo", 2.67]], "Mo_at_the_top": {"neighbours_A": {"Mo": [2.61, 2.68, 2.69, 2.7, 2.71, 2.82, 3.15, 3.15], "Pb": [3.05]}, "next_atom_beyond_those_A": 3.6, "Voronoi_volume_A3": 19.2, "Bader_charge_e": 0.11}, "top_over_its_two_ends_eV": {"r²SCAN": [1.87, 0.95]}, "top_over_the_lowest_form_eV": {"r²SCAN": 1.87}}], "lowest_route_in_any_direction": {"hops_in_a_repeat": 7, "repeat_A": 2.74, "highest_hop": 2, "migration_barrier_eV": {"r²SCAN": 1.87, "PBEsol": 1.77, "RPBE": 1.71}}}, {"defect": "Pb as an interstitial, or on a site beside an interstitial Mo atom", "not_calculated": "The learned potential put this defect's forms, and any routes that it found, over 1 eV above another's."}], "at_the_interface": [{"defect": "Pb on a site", "searched": {"PET-MAD": {"starts": 29, "forms": 13}, "r²SCAN": {"forms": 1}}, "forms": [{"form": "A", "Pb": {"height_A": -1.51, "neighbours_A": {"Ti": [2.77], "Mo": [2.81, 2.82, 2.83, 2.84, 2.95, 2.95, 2.96, 2.96, 3.03], "N": [3.32, 3.32, 3.33, 3.33]}, "next_atom_beyond_those_A": 3.88, "Voronoi_volume_A3": 18.5, "from_the_nearest_Mo_site_A": 0.32, "Bader_charge_e": -0.53}, "over_the_lowest_form_eV": {"r²SCAN": 0.0}}], "lowest_form_over_the_lowest_state_of_Pb_here_eV": {"r²SCAN": 0.0, "PBEsol": 0.0, "RPBE": 0.0}}, {"defect": "Pb in place of Mo, with one Mo vacancy", "searched": {"PET-MAD": {"starts": 197, "forms": 186, "paths": 352}, "r²SCAN": {"forms": 16, "paths": 6, "further_tops_looked_at": 12}}, "forms": [{"form": "A", "Pb": {"height_A": -1.28, "neighbours_A": {"Mo": [2.84, 2.84, 2.87, 2.87, 3.1, 3.1, 3.1, 3.11, 3.24], "Ti": [2.88, 2.88], "N": [2.96, 2.96]}, "next_atom_beyond_those_A": 3.98, "Voronoi_volume_A3": 18.6, "from_the_nearest_Mo_site_A": 1.38, "Bader_charge_e": -0.46}, "emptiest_Mo_site_before_it_was_emptied": {"height_A": -0.82, "neighbours_A": {"N": [2.04]}, "next_atom_beyond_those_A": 2.52, "Voronoi_volume_A3": 15.1}, "nearest_atom_to_that_site_now_A": 1.38, "Pb_to_that_A": 1.38, "over_the_lowest_form_eV": {"r²SCAN": 0.0}}, {"form": "B", "Pb": {"height_A": -1.29, "neighbours_A": {"Mo": [2.83, 2.84, 2.87, 2.87, 3.1, 3.1, 3.11, 3.11, 3.23], "Ti": [2.88, 2.88], "N": [2.96, 2.96]}, "next_atom_beyond_those_A": 3.98, "Voronoi_volume_A3": 18.6, "from_the_nearest_Mo_site_A": 1.38, "Bader_charge_e": -0.46}, "emptiest_Mo_site_before_it_was_emptied": {"height_A": -0.82, "neighbours_A": {"N": [2.03]}, "next_atom_beyond_those_A": 2.51, "Voronoi_volume_A3": 15.1}, "nearest_atom_to_that_site_now_A": 1.38, "Pb_to_that_A": 1.38, "over_the_lowest_form_eV": {"r²SCAN": 0.04}}, {"form": "C", "Pb": {"height_A": -1.33, "neighbours_A": {"Mo": [2.73, 2.77, 2.83, 2.95, 3.0, 3.17, 3.22, 3.25], "Ti": [2.78, 3.2], "N": [2.85, 3.2]}, "next_atom_beyond_those_A": 3.66, "Voronoi_volume_A3": 19.5, "from_the_nearest_Mo_site_A": 0.6, "Bader_charge_e": -0.39}, "emptiest_Mo_site_before_it_was_emptied": {"height_A": -0.82, "neighbours_A": {"N": [2.04]}, "next_atom_beyond_those_A": 2.52, "Voronoi_volume_A3": 15.1}, "nearest_atom_to_that_site_now_A": 2.05, "Pb_to_that_A": 2.11, "over_the_lowest_form_eV": {"r²SCAN": 0.79}}, {"form": "D", "Pb": {"height_A": -1.4, "neighbours_A": {"Mo": [2.67, 2.7, 2.78, 2.78, 2.98, 3.1, 3.19], "N": [2.76], "Ti": [2.88, 3.26]}, "next_atom_beyond_those_A": 3.49, "Voronoi_volume_A3": 19.6, "from_the_nearest_Mo_site_A": 0.91, "Bader_charge_e": -0.38}, "emptiest_Mo_site_before_it_was_emptied": {"height_A": -1.19, "neighbours_A": {"N": [2.3], "Mo": [2.6, 2.61, 2.67, 2.67, 2.86], "Ti": [2.78]}, "next_atom_beyond_those_A": 3.15, "Voronoi_volume_A3": 16.3}, "nearest_atom_to_that_site_now_A": 1.59, "Pb_to_that_A": 3.07, "host_atoms_well_off_their_sites": 1, "over_the_lowest_form_eV": {"r²SCAN": 2.02}}], "lowest_form_over_the_lowest_state_of_Pb_here_eV": {"r²SCAN": 0.36, "PBEsol": 0.31, "RPBE": 0.17}, "main_hops": [{"hop": 1, "between_forms": ["D", "C"], "atoms_that_move_A": [["Pb", 2.58], ["Mo", 1.27], ["Mo", 1.0], ["Mo", 0.81]], "Pb_at_the_top": {"height_A": -1.22, "neighbours_A": {"N": [2.56], "Mo": [2.6, 2.7, 2.86, 2.88, 3.16], "Ti": [2.95, 3.02]}, "next_atom_beyond_those_A": 3.42, "Voronoi_volume_A3": 20.6, "Bader_charge_e": -0.31}, "top_over_its_two_ends_eV": {"r²SCAN": [0.38, 1.61]}, "top_over_the_lowest_form_eV": {"r²SCAN": 2.4}}], "lowest_route_along_[010]": {"hops_in_a_repeat": 14, "repeat_A": {"[010]": 6.3, "[-100]": 6.3}, "highest_hop": 1, "migration_barrier_eV": {"r²SCAN": 2.4, "PBEsol": 2.36, "RPBE": 2.19}}, "lowest_route_along_[-100]": {"hops_in_a_repeat": 14, "repeat_A": {"[010]": 6.3, "[-100]": 6.3}, "highest_hop": 1, "migration_barrier_eV": {"r²SCAN": 2.4, "PBEsol": 2.36, "RPBE": 2.19}}}, {"defect": "Pb as an interstitial, or on a site beside an interstitial Mo atom", "not_calculated": "The learned potential put this defect's forms, and any routes that it found, over 1 eV above another's."}], "result": {"in the perfect crystal": {"carried_in_r²SCAN_by": "Pb in place of Mo, with one Mo vacancy", "activation_energy_eV": {"r²SCAN": 3.96, "PBEsol": 3.81, "RPBE": 3.54}}, "along [010]": {"carried_in_r²SCAN_by": "Pb in place of Mo, with one Mo vacancy", "activation_energy_eV": {"r²SCAN": 2.76, "PBEsol": 2.66, "RPBE": 2.37}}, "along [-100]": {"carried_in_r²SCAN_by": "Pb in place of Mo, with one Mo vacancy", "activation_energy_eV": {"r²SCAN": 2.76, "PBEsol": 2.66, "RPBE": 2.37}}, "segregation_energy_eV_negative_if_bound": {"r²SCAN": -1.88, "PBEsol": -1.68, "RPBE": -1.73}, "easiest_top_over_the_lowest_state_in_the_perfect_crystal_eV": {"r²SCAN": 0.88, "PBEsol": 0.98, "RPBE": 0.64}, "easiest_direction_less_the_perfect_crystal_eV": {"r²SCAN": -1.2, "PBEsol": -1.14, "RPBE": -1.17}, "agreement": "The methods agree on the sign. In r²SCAN, PBEsol and RPBE the activation energy is lower along the interface. They span 0.06 eV, or 5% of the largest.", "with_the_segregation_energy_counted": {"about": "That difference plus the segregation energy is the change in the activation energy of the flux of Pb, while it's dilute and in equilibrium with the perfect crystal. A strongly bound one soon fills its sites, and then gains less.", "easiest_direction_less_the_perfect_crystal_eV": {"r²SCAN": -3.08, "PBEsol": -2.83, "RPBE": -2.9}, "agreement": "The methods agree on the sign. In r²SCAN, PBEsol and RPBE that flux has a lower activation energy along the interface. They span 0.25 eV, or 8% of the largest."}, "log10_rates": {"about": "The common logarithm of (kT/h) exp(−E/kT), per second, with that activation energy as E. The prefactor is assumed, and entropies and correlation are left out, so it may be off by a few powers of ten.", "at_100_C": {"easiest direction": {"r²SCAN": -24.4, "PBEsol": -23.0, "RPBE": -19.1, "spread": 5.3}, "perfect crystal": {"r²SCAN": -40.6, "PBEsol": -38.6, "RPBE": -34.9, "spread": 5.7}}, "at_400_C": {"easiest direction": {"r²SCAN": -7.5, "PBEsol": -6.8, "RPBE": -4.6, "spread": 2.9}, "perfect crystal": {"r²SCAN": -16.5, "PBEsol": -15.4, "RPBE": -13.4, "spread": 3.1}}}}, "structures": {"of": "Pb in place of Mo, with one Mo vacancy, at the interface, relaxed in r²SCAN", "cell_A": [[6.3013, 6.3013, 0.0], [-6.3013, 6.3013, 0.0], [-0.3913, -0.3913, 23.6406]], "interface_at_z_A": 11.82, "symbols": "Ti N Ti N Ti N Ti N Ti N Ti N Ti N Ti N Ti N Mo Mo Mo Mo Mo Mo Mo Mo Ti N Ti N Ti N Ti N Ti N Ti N Ti N Ti N Ti N Ti N Ti N Ti N Ti N Ti N Ti N Ti N Ti N Ti N Ti N Ti N Ti N Ti N Ti N Ti N Ti N Ti N Ti N Mo Mo Mo Mo Mo Mo Mo Mo Mo Mo Mo Mo Mo Mo Mo Mo Mo Mo Mo Mo Mo Mo Mo Mo Mo Mo Mo Mo Mo Mo Mo Mo Mo Mo Mo Mo Mo Mo Mo Mo Mo Mo Mo Mo Mo Mo Mo Mo Mo Mo Mo Mo Mo Mo Mo Mo Mo Mo Mo Mo Mo Mo Mo Mo Pb", "lowest_form_A": [[6.43, -4.07, 19.22], [6.33, -6.25, 19.46], [2.11, 0.07, 19.35], [2.19, -2.01, 19.34], [4.27, -2.09, 19.35], [4.25, -4.17, 19.46], [10.57, 0.07, 19.35], [10.54, -2.02, 19.36], [6.41, 4.2, 19.25], [6.34, 2.15, 19.35], [8.4, 2.21, 19.25], [8.48, 0.04, 19.36], [8.42, -2.08, 19.26], [2.19, 2.15, 19.35], [4.27, 2.18, 19.27], [4.27, 0.07, 19.15], [6.38, 0.07, 19.27], [6.35, -2.0, 19.35], [5.86, 5.15, 21.56], [5.78, -4.72, 21.58], [9.35, 1.66, 21.56], [2.71, -1.48, 21.5], [2.71, 1.81, 21.5], [9.28, -1.22, 21.51], [6.01, -1.49, 21.5], [6.02, 1.83, 21.51], [6.36, 2.16, 12.78], [6.39, 0.02, 12.79], [8.47, 0.05, 13.01], [8.45, -2.05, 13.09], [4.25, 4.27, 13.01], [4.22, 2.19, 12.79], [4.34, 0.14, 12.93], [4.26, -2.05, 13.01], [6.41, -2.08, 12.98], [6.36, -4.14, 12.87], [8.43, -4.09, 12.98], [2.15, 0.06, 13.01], [2.07, -2.12, 12.93], [8.49, 2.12, 12.81], [4.29, -4.19, 12.98], [10.58, 0.08, 13.09], [6.3, -6.21, 12.98], [6.32, 4.3, 12.81], [6.36, 0.07, 15.02], [6.35, -2.04, 15.07], [8.46, -2.04, 15.11], [2.16, 2.15, 15.07], [4.27, 2.16, 15.02], [4.26, 0.06, 15.01], [4.25, -2.04, 15.02], [4.25, -4.14, 15.08], [6.36, -4.14, 15.12], [0.06, 0.05, 15.08], [2.16, 0.05, 15.02], [2.15, -2.04, 15.04], [8.45, 2.16, 15.05], [8.46, 0.06, 15.07], [10.56, 0.06, 15.12], [10.56, -2.04, 15.07], [6.36, 4.25, 15.05], [6.36, 2.16, 14.98], [6.33, -2.02, 17.2], [6.36, -4.14, 17.19], [2.18, 2.13, 17.19], [2.15, 0.06, 17.2], [4.25, 0.05, 17.19], [4.25, -2.05, 17.2], [4.25, -4.15, 17.24], [10.56, 0.07, 17.25], [6.35, -6.24, 17.24], [6.36, 4.26, 17.18], [2.18, -2.02, 17.18], [8.46, 2.16, 17.18], [8.48, 0.07, 17.2], [8.46, -2.04, 17.21], [10.56, -2.02, 17.2], [4.26, 2.16, 17.17], [6.35, 2.15, 17.18], [6.36, 0.06, 17.17], [1.26, 0.2, 23.03], [7.54, -2.96, 23.0], [4.39, -2.93, 23.03], [4.39, 0.19, 22.96], [4.39, 3.33, 22.99], [10.68, 0.19, 23.18], [7.52, 0.2, 22.99], [7.53, 3.34, 23.01], [3.22, 2.16, 0.98], [9.49, -1.0, 0.98], [6.36, -0.98, 0.98], [6.35, 2.15, 0.98], [6.37, 5.3, 1.0], [6.37, -4.13, 1.0], [9.49, 2.17, 1.0], [3.21, -0.98, 0.98], [4.78, 3.73, 2.52], [11.08, 0.58, 2.59], [7.93, 0.58, 2.52], [7.93, 3.74, 2.55], [1.64, 0.58, 2.53], [7.93, -2.56, 2.54], [4.78, -2.56, 2.53], [4.78, 0.58, 2.52], [9.51, 2.16, 4.14], [3.21, -0.99, 4.15], [6.36, 5.31, 4.14], [6.36, -4.14, 4.14], [6.36, -0.98, 4.13], [6.36, 2.16, 4.13], [3.21, 2.16, 4.13], [9.51, -0.99, 4.14], [4.78, -2.56, 5.68], [4.78, 0.58, 5.73], [1.64, 0.58, 5.68], [7.94, -2.56, 5.69], [7.94, 0.58, 5.67], [7.94, 3.74, 5.74], [4.78, 3.74, 5.68], [11.08, 0.59, 5.71], [6.37, -0.98, 7.28], [6.36, 2.16, 7.24], [3.22, 2.17, 7.28], [9.51, -0.99, 7.3], [9.5, 2.15, 7.28], [3.21, -0.99, 7.33], [6.35, 5.31, 7.28], [6.36, -4.14, 7.24], [7.91, 0.61, 8.76], [8.02, 3.82, 9.0], [4.81, 3.72, 8.76], [4.9, -2.68, 8.74], [4.7, 0.51, 9.0], [1.52, 0.7, 8.74], [7.89, -2.61, 8.87], [9.3, 2.1, 10.52], [2.27, -0.06, 11.01], [6.3, 5.1, 10.51], [6.36, -4.14, 10.58], [6.42, -0.77, 10.52], [6.37, 2.17, 10.1], [3.43, 2.22, 10.52], [11.13, 0.63, 8.87], [4.14, -1.93, 11.01], [9.51, -0.99, 10.54]], "top_of_the_easiest_route_A": [[6.43, -4.07, 19.22], [6.33, -6.25, 19.46], [2.11, 0.07, 19.35], [2.19, -2.01, 19.34], [4.27, -2.09, 19.35], [4.25, -4.17, 19.46], [10.57, 0.07, 19.35], [10.54, -2.02, 19.36], [6.41, 4.2, 19.25], [6.34, 2.15, 19.35], [8.4, 2.21, 19.25], [8.48, 0.04, 19.36], [8.42, -2.08, 19.26], [2.19, 2.15, 19.35], [4.27, 2.18, 19.27], [4.27, 0.07, 19.15], [6.38, 0.07, 19.27], [6.35, -2.0, 19.35], [5.86, 5.15, 21.56], [5.78, -4.72, 21.58], [9.35, 1.66, 21.56], [2.71, -1.48, 21.5], [2.71, 1.81, 21.5], [9.28, -1.22, 21.51], [6.01, -1.49, 21.5], [6.02, 1.83, 21.51], [6.34, 2.25, 12.83], [6.38, 0.12, 12.96], [8.39, 0.12, 13.03], [8.43, -1.97, 13.12], [4.23, 4.33, 12.96], [4.23, 2.23, 12.91], [4.37, 0.14, 12.98], [4.29, -1.95, 12.92], [6.4, -1.95, 13.03], [6.39, -4.05, 12.85], [8.41, -4.04, 13.02], [2.16, 0.12, 13.03], [2.11, -2.0, 13.01], [8.46, 2.24, 12.98], [4.35, -4.02, 13.02], [10.57, 0.14, 13.07], [6.36, -6.15, 12.97], [6.33, 4.35, 12.86], [6.36, 0.13, 15.1], [6.36, -1.99, 15.07], [8.47, -1.99, 15.14], [2.17, 2.21, 15.08], [4.27, 2.22, 15.02], [4.26, 0.11, 15.04], [4.26, -1.99, 15.03], [4.26, -4.09, 15.1], [6.36, -4.1, 15.11], [0.06, 0.11, 15.09], [2.16, 0.11, 15.05], [2.16, -1.99, 15.08], [8.44, 2.22, 15.06], [8.46, 0.12, 15.1], [10.57, 0.11, 15.07], [10.56, -1.99, 15.07], [6.35, 4.31, 15.08], [6.36, 2.22, 15.03], [6.33, -2.0, 17.19], [6.36, -4.12, 17.19], [2.18, 2.16, 17.2], [2.15, 0.08, 17.21], [4.25, 0.07, 17.2], [4.26, -2.03, 17.21], [4.26, -4.13, 17.24], [10.57, 0.09, 17.23], [6.34, -6.22, 17.26], [6.36, 4.29, 17.18], [2.18, -1.99, 17.2], [8.46, 2.19, 17.19], [8.49, 0.09, 17.23], [8.46, -2.02, 17.22], [10.57, -1.98, 17.23], [4.26, 2.19, 17.18], [6.35, 2.18, 17.2], [6.37, 0.09, 17.2], [1.26, 0.16, 23.02], [7.54, -3.0, 22.98], [4.39, -2.96, 23.02], [4.39, 0.16, 22.94], [4.39, 3.29, 22.97], [10.68, 0.15, 23.16], [7.52, 0.16, 22.97], [7.54, 3.3, 22.99], [3.22, 2.08, 0.96], [9.49, -1.07, 0.96], [6.35, -1.05, 0.96], [6.35, 2.08, 0.96], [6.36, 5.22, 0.98], [6.37, -4.2, 0.98], [9.49, 2.1, 0.99], [3.21, -1.06, 0.97], [4.78, 3.62, 2.5], [11.08, 0.48, 2.55], [7.92, 0.48, 2.5], [7.93, 3.64, 2.52], [1.63, 0.48, 2.51], [7.93, -2.66, 2.49], [4.77, -2.66, 2.52], [4.78, 0.48, 2.49], [9.5, 2.03, 4.13], [3.2, -1.12, 4.11], [6.36, 5.17, 4.11], [6.35, -4.27, 4.09], [6.35, -1.12, 4.12], [6.35, 2.02, 4.11], [3.2, 2.03, 4.11], [9.5, -1.12, 4.1], [4.76, -2.72, 5.66], [4.78, 0.41, 5.68], [1.63, 0.41, 5.64], [7.92, -2.72, 5.61], [7.92, 0.42, 5.65], [7.93, 3.57, 5.68], [4.77, 3.57, 5.64], [11.06, 0.41, 5.64], [6.34, -1.18, 7.26], [6.35, 1.97, 7.24], [3.24, 1.96, 7.26], [9.49, -1.19, 7.21], [9.47, 1.96, 7.27], [3.22, -1.19, 7.28], [6.36, 5.08, 7.22], [6.33, -4.34, 7.15], [7.97, 0.38, 8.76], [7.95, 3.66, 8.84], [4.8, 3.55, 8.75], [4.83, -2.98, 8.82], [4.7, 0.21, 8.89], [1.5, 0.49, 8.71], [7.8, -2.94, 8.58], [8.77, 2.26, 10.93], [0.01, -1.52, 10.64], [4.2, 6.7, 11.05], [6.43, -4.4, 10.53], [3.95, -1.88, 10.86], [6.29, 1.77, 10.09], [3.86, 2.14, 10.83], [11.19, 0.3, 8.69], [2.3, -0.04, 11.0], [8.79, -1.64, 10.6]]}, "run_times": ["search for forms and paths on the learned potential PET-MAD, 22 runs (127 to 146 atoms): 2 to 4,448 s each on 8 vCPUs (AMD EPYC 9755).", "search for forms and paths on the learned potential PET-MAD, 2 runs (145 to 147 atoms): 5,111 to 9,761 s each on 16 vCPUs (AMD EPYC 9755).", "force constants on the learned potential PET-MAD, from which DFT's optimiser starts, 12 runs (145 to 146 atoms): 43 to 272 s each on 8 vCPUs (AMD EPYC 9755).", "r²SCAN relaxations of forms, paths and saddles in the DFT code, 16 runs (145 to 146 atoms): 13 to 290 s each on one H100.", "r²SCAN single point, with a search for lower electronic states, in the DFT code, 11 runs (127 to 146 atoms): 35 to 78 s each on one H100.", "PBEsol stresses of the perfect crystal, for its lattice, in the DFT code (1 atoms): 5 s on 16 vCPUs (AMD EPYC).", "PBEsol single point, with a search for lower electronic states, in the DFT code, 7 runs (127 to 146 atoms): 26 to 32 s each on one H100.", "RPBE stresses of the perfect crystal, for its lattice, in the DFT code (1 atoms): 4 s on 16 vCPUs (AMD EPYC).", "RPBE single point, with a search for lower electronic states, in the DFT code, 7 runs (127 to 146 atoms): 19 to 27 s each on one H100.", "r²SCAN single point, with a search for lower electronic states, in the DFT code (146 atoms): 46 s on one H200.", "PBEsol single point, with a search for lower electronic states, in the DFT code (146 atoms): 37 s on one H200.", "RPBE single point, with a search for lower electronic states, in the DFT code (146 atoms): 33 s on one H200.", "r²SCAN relaxations of forms, paths and saddles in the DFT code, 5 runs (127 to 128 atoms): 451 to 1,398 s each on 8 vCPUs (AMD EPYC 9755, AMD EPYC 9845).", "r²SCAN single point, with a search for lower electronic states, in the DFT code (128 atoms): 387 s on 16 vCPUs (AMD EPYC).", "PBEsol single point, with a search for lower electronic states, in the DFT code (128 atoms): 217 s on 16 vCPUs (AMD EPYC).", "RPBE single point, with a search for lower electronic states, in the DFT code (128 atoms): 160 s on 16 vCPUs (AMD EPYC)."]}